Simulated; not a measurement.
{"property": "adsorption energy", "adsorbate": "CH4", "adsorbate_name": "methane", "adsorbate_formula": "CH4", "surface": "α-quartz SiO₂(10-10) with 7.6 vicinal silanols per nm²", "series": ["Adsorption of the hydrides of C, N, O and F on α-quartz SiO₂(10-10) with 7.6 vicinal silanols per nm², changing the element", "Adsorption of CH4 on hydroxylated SiO₂, changing its form and face"], "definition": "The energy of the slab with one adsorbate, less those of the relaxed clean slab and the free adsorbate, so that a negative one means binding. It has no zero-point, thermal or spin–orbit term.", "method": "Plane-wave PAW DFT, with a dipole correction and Gaussian smearing of 0.01 eV, extrapolated to none. r²SCAN+rVV10 relaxed the slabs at a cutoff of 570 eV with the Γ point. rev-vdW-DF2, RPBE-D3, HSE06-D3 and ωB97M-V are self-consistent single points on those structures, at 510 eV (570 for ωB97M-V). D3 is the dftd3 library's, with zero damping for RPBE and Becke–Johnson damping for HSE06. The free adsorbate is in a box, at Γ. The DFT code's cutoffs are the middle of a smooth edge, and its single points have its search for lower electronic states. The slab's runs have no spin, and that with the adsorbate was tested for a magnetic state.", "slab": "The slab was cut from the bulk crystal, with six planes of Si. Its lowest layers are held at the bulk's places, and their cut bonds are capped with OH. Its top was annealed with the learned potential PET-MAD-S 1.6, and r²SCAN+rVV10 then chose among several forms. Its cell has 30 Si, 70 O and 20 H, and one adsorbate on one side, which is 0.76 per nm².", "search": "The learned potential PET-MAD with D3 proposed poses from 80 starts and 48 further moves. DFT took a few steps in 10 trials, and went on to relax 4. The search was for the whole molecule, and didn't look for its reactions, whose products may lie much lower. Starts were put in contact, so a barrier may lie between the gas and a structure here.", "known_errors": "Against 14 measured energies of small molecules on hydroxylated silica, r²SCAN+rVV10 failed our check. It missed them by 0.51 eV on average (95% of their mean), mostly binding too strongly, and changes between like cases by 0.30 eV (326%). The other methods' errors in the energies were 83% in rev-vdW-DF2, 78% in RPBE-D3, 101% in HSE06-D3 and 93% in ωB97M-V. All but one of those cases set a powder against the best site of a small patch of glass, which has deep hollows and strained Si. They leave out additions across a Si–O bond, by a rule made after the first results. On quartz, the one crystal, r²SCAN+rVV10's error was 5%. In 76 adsorptions of molecules on silicon and, less often, its oxide and nitride, mostly weak ones, the mean differences from our values corrected to CCSD(T) were 8% (0.05 eV) for r²SCAN+rVV10, 10% for rev-vdW-DF2, 12% for ωB97M-V, 15% for RPBE-D3 and 17% for HSE06-D3. In 70 random cases, two searches that were at least as thorough as this one differed by over 0.05 eV in five (by up to 1.2 eV, or about 50%), and in a sixth only one of them found a minimum with the molecule whole. So a lower structure is missed in a few per cent or more. In 25 cases, 1.3 to 2 times the area moved the energy by 0.02 eV on average (1%), and 0.19 at most. In 27 cases on nine crystalline faces, a slab half as thick again moved it by 0.01 eV on average (1%) and 0.08 at most, but on rutile TiO₂(110) the thickness moved it by up to 0.3 eV (12%).", "adsorption_energy_eV": {"r²SCAN+rVV10": -0.14, "rev-vdW-DF2": -0.11, "RPBE-D3": -0.14, "HSE06-D3": -0.14, "ωB97M-V": -0.15}, "agreement": "The 5 functionals agree on the sign. They span 0.04 eV, or 29% of r²SCAN+rVV10's value.", "in_r²SCAN+rVV10": {"geometry": {"about": "A bond here is a distance within 0.4 Å of the sum of two covalent radii, or 0.3 Å with H.", "binding": "No atom of it is within bonding distance of the surface, and it has no ordinary hydrogen bond.", "pair_that_comes_nearest_to_a_bond_ang": {"adsorbate C to surface H": 2.86}, "height_of_its_lowest_C_over_the_outermost_O_ang": 2.27, "its_most_changed_bonds_free_and_adsorbed_ang": {"C–H": [[1.087, 1.088], [1.087, 1.088], [1.088, 1.089], [1.088, 1.089]]}, "largest_move_in_the_slab_but_for_H_ang": {"O": 0.04}, "shortest_distance_to_its_periodic_images_ang": 9.43}, "parts_of_the_energy_eV": {"straining_the_slab": 0.0, "straining_the_adsorbate": 0.0, "joining_the_two_in_those_shapes": -0.14}, "rVV10's_term_within_the_whole_eV": -0.09, "bader_charges_e": {"net_on_the_adsorbate's_atoms": 0.01}, "dipole_of_the_free_adsorbate_debye": 0.0, "shift_of_the_vacuum_level_on_adsorption_eV": -0.05, "vibrations": {"about": "Harmonic and unscaled. The slab is fixed. Modes against the surface are rough, and those under 100 cm⁻¹ aren't listed.", "free_per_cm": [3151, 3149, 3149, 3031, 1561, 1561, 1326, 1325, 1325], "adsorbed_per_cm": [3150, 3146, 3142, 3025, 1557, 1555, 1326, 1321, 1319, 125, 107], "change_of_zero_point_energy_on_adsorption_eV": 0.03}, "structure": {"about": "In Å, from the slab's nearest atom, with z along the outward normal.", "cell_ang": [[11.121, 0.0, 0.0], [0.937, 11.766, 0.0], [0.0, 0.0, 26.0]], "adsorbate": ["C 2.27 1.22 2.11", "H 3.30 1.29 1.76", "H 2.04 0.19 2.39", "H 1.59 1.55 1.33", "H 2.14 1.87 2.98"], "nearest_atoms_of_the_slab": ["H 0.00 0.00 0.00", "H 2.70 -0.67 0.01", "O -0.68 1.58 -0.30", "O 3.61 -0.78 -0.31", "O 3.97 1.73 -1.13", "O 0.43 -0.88 0.00", "O 1.48 2.28 -1.62", "O 3.08 3.85 -0.02", "Si 2.94 2.95 -1.35", "Si -0.11 2.53 -1.50", "H -1.61 1.65 -0.04", "Si 4.16 0.18 -1.51", "H 2.65 4.72 -0.01", "H 5.26 4.00 -0.04"]}}, "orbital_levels_from_the_vacuum_eV": {"about": "A thin slab's edges differ from a thick crystal's, and may be those of either face. An empty level within 1.2 eV of the vacuum is left out.", "r²SCAN+rVV10": {"clean_slab_over_the_whole_zone": {"highest_filled": -8.49, "lowest_empty": -2.05}, "free_adsorbate": {"highest_filled": -9.78}, "with_the_adsorbate_on_the_mesh": {"highest_filled": -8.45, "lowest_empty": -2.0, "shares_of_those_on_the_adsorbate": [0.0, 0.01]}}, "HSE06": {"clean_slab_over_the_whole_zone": {"highest_filled": -9.4, "lowest_empty": -1.85}, "free_adsorbate": {"highest_filled": -10.58}, "with_the_adsorbate_on_the_mesh": {"highest_filled": -9.36, "lowest_empty": -1.8, "shares_of_those_on_the_adsorbate": [0.0, 0.01]}}}, "runs_below": "They are those on the slab with its adsorbate, and any that ran out of memory. The references' had like inputs, and are left out with their warnings. The first steps were stopped after six on purpose, which the DFT code can call a failure.", "run_times": ["search for poses with the learned potential PET-MAD-S 1.6.0 and D3 (125 atoms): 1,584 s on 16 vCPUs (AMD EPYC).", "r²SCAN+rVV10 first steps from several poses in the DFT code, 3 runs (125 atoms): 108 to 443 s each on 8 vCPUs (AMD EPYC, Intel Xeon).", "r²SCAN+rVV10 relaxation, 4 runs (125 atoms): 40 to 180 s each on 8 vCPUs (AMD EPYC, Intel Xeon).", "r²SCAN+rVV10 forces at displaced structures, for vibrations, in the DFT code (125 atoms): 519 s on 8 vCPUs (AMD EPYC).", "r²SCAN+rVV10 single point, 2 runs (125 atoms): 57 to 283 s each on 8 vCPUs (AMD EPYC, Intel Xeon).", "rev-vdW-DF2 and RPBE single points (125 atoms): 64 s on 8 vCPUs (Intel Xeon).", "HSE06 single point (125 atoms): 275 s on 8 vCPUs (Intel Xeon).", "ωB97M-V single point (125 atoms): 1,081 s on 8 vCPUs (Intel Xeon)."]}